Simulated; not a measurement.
{"formula": "SrGeSeO6", "space_group": "P-31c", "property": "orbital make-up of the electronic states", "method": {"name": "r²SCAN, with Löwdin's projections of the states", "program": "our DFT code", "known_error": "In our tests on 61 crystals, our DFT code and VASP agreed within 0.05 eV on a centre and 1 point on a share nine times in ten, but another choice of orbitals often changes a share by 10 to 60% of itself, and typically moves a centre by 0.1 eV, or by 0.3 for an early metal's d and 0.7 for a metal's p."}, "notes": ["Our DFT code projects the states on free atoms' orbitals, made orthogonal by Löwdin's method, and our own script averages over energy, so counts and shares are approximate.", "A shell's centre is the mean energy of the middle 80% of its filled states, over all its element's atoms, and its marks are the means around their 10% and 90% points. Its count includes its share of the bonds, so a formally empty shell has one too.", "What a shell has below the lowest energy that is counted, as in the 2s bands of N, O and F, is left out, so its count can be short.", "Energies are from the valence-band top, and states are counted down to −12 eV, or −17 for Ge 4s. A shell may have gaps between its marks, so its centre is a mean and needn't be a level. Weight in a distant band can pull a mark far out, and the centre too.", "The shares of the highest filled and the lowest empty state are means over any states that are degenerate with them. Those within 0.3 eV can differ, since a flatter band nearby can outweigh that state.", "The empty d shell of Sr is projected on for the shares, and not for the counts.", "The d shell of Sr is wide enough to take in part of the neighbours' states, so its weight in the filled states can be too high.", "These states are calculated without spin–orbit coupling, which would split Se 4p.", "The remaining notes are on the crystal's structure and ground state.", "The gap in r²SCAN is typically 20 to 30% too narrow, by our tests."], "caution": "Some of these results are doubtful; see the notes after them.", "values": {"filled_shells": {"Ge 4s": {"electrons_per_atom": 0.6, "centre_eV": -7.33, "lower_mark_eV": -11.3, "upper_mark_eV": -5.6}, "Ge 4p": {"electrons_per_atom": 1.0, "centre_eV": -4.24, "lower_mark_eV": -7.2, "upper_mark_eV": -2.1}, "Se 4p": {"electrons_per_atom": 1.4, "centre_eV": -5.81, "lower_mark_eV": -6.7, "upper_mark_eV": -4.4}, "O 2p": {"electrons_per_atom": 5.0, "centre_eV": -2.11, "lower_mark_eV": -6.0, "upper_mark_eV": -0.2}}, "shares_within_0.3_eV_of_the_valence_band_top_percent": {"O 2p": 97, "Sr 4d": 1, "the rest": 2}, "shares_within_0.3_eV_of_the_conduction_band_bottom_percent": {"O 2p": 45, "Ge 4s": 3, "Sr 4d": 1, "the rest": 51}, "shares_of_the_highest_filled_state_percent": {"O 2p": 98, "Sr 4d": 1, "the rest": 2}, "shares_of_the_lowest_empty_state_percent": {"O 2p": 39, "Ge 4s": 4, "Sr 4d": 1, "the rest": 56}}, "structure": {"cell": {"a": 4.904, "c": 10.881}, "sites": [["Sr", "2b", 0, 0, 0], ["Ge", "2c", "1/3", "2/3", 0.25], ["Se", "2d", "2/3", "1/3", 0.25], ["O", "12i", 0.0132, 0.3884, 0.6545]], "relaxed_in": "r²SCAN", "starting_structure": "a calculated one from the Alexandria database"}, "ground_state": {"method": "r²SCAN", "program": "our DFT code", "energy_above_hull_meV_per_atom": 112, "magnetic_order": "none"}, "notes_on_the_results": {"notes": ["The rest of the states lies in shells that aren't named, such as most elements' outer s, or in no orbital, as between the atoms. At the conduction-band bottom it is so large that the named shells are a poor description. Most metals' empty p shells aren't projected on, so their neighbours' counts and shares take in part of that weight."]}, "run_times": {"this_property": ["Our DFT code, r²SCAN single point with density of states, 2 runs (18 atoms, 108 k-points, 845-point k-mesh for the density of states): 9 to 12 s each on 16 vCPUs (AMD EPYC).", "Of these, the runs added for the analysis of the shells (methods run: r²SCAN) used 2.4 vCPU-minutes.", "Of these, the runs added for the analysis of the band edges (methods run: r²SCAN) used 3.2 vCPU-minutes.", "A calculation may also rest on runs that weren't added for it."]}}